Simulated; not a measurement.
{"subject": "Diffusion of one Mo adatom on monolayer WS₂", "series": ["Adatoms on monolayer WS₂, in which the adatom changes", "Mo adatoms on free-standing monolayers, in which the monolayer changes"], "substrate": "The cell has W₁₆S₃₂ and one adatom, in 12.68 × 12.68 Å at 60°, and is 18.6 Å high. The sheet is free-standing, with no atom held, and its unstrained r²SCAN+rVV10 lattice constant is 3.170 Å. The clean slab was relaxed in each semilocal method, also from one random shake, which found nothing lower by over 0.02 eV.", "method": {"r²SCAN+rVV10": "Plane-wave PAW in the DFT code, with a cutoff of 450 eV (the middle of a smooth one), 2 × 2 k-points centred on Γ, Gaussian smearing of 0.01 eV extrapolated to zero, and a dipole correction. Spin is collinear, with a free moment. Each site and saddle is converged to 0.03 eV/Å on DFT's own forces, and each saddle's DFT curvature along its path is negative or nearly zero, unless a doubt says otherwise. Forces had an SCF tolerance of 1e-6 eV an atom, which is looser than the default. Each energy had the default, and the program's search for lower electronic states.", "rev-vdW-DF2": "Converged in the same way at its own lattice constant (+0.1%), with a cutoff of 420 eV. Its points began at r²SCAN+rVV10's, and it had no search of its own for other sites or paths.", "PBEsol": "Converged in the same way at its own lattice constant (-0.8%), with a cutoff of 420 eV. Its points began at r²SCAN+rVV10's, and it had no search of its own for other sites or paths.", "HSE06+D3(BJ)": "Single points on r²SCAN+rVV10's structures, at 420 eV, with the search for lower electronic states. D3 has its published weights, under which its coefficients can jump along a path, so the barriers are HSE06's without it. Only each route's highest saddle was repeated.", "search": "The learned potential PET-MAD-S v1.6.0 and then PET-OMat-S v1.0.0, corrected to this case's 26 r²SCAN+rVV10 points, proposed the structures. From 6 unlike places it found 2 sites and traced 2 paths between sites. Exchange with the surface's atoms isn't covered. Every energy here is DFT's, but which sites a saddle joins, and the stability of each point in other directions, rest on that corrected potential.", "left_out": "The energies have no zero-point or thermal part, and no spin–orbit coupling. The cell is neutral, and the surface has no defects but those named."}, "known_errors": ["Against 87 measured barriers on flat faces, mostly of metals, r²SCAN+rVV10's median error is 26% (0.08 eV), more often too high than too low, which misses our mark of 20%. Between cases that share an adatom or a substrate and differ by over 0.1 eV, it has the right order in 169 of 186 pairs, with a mean error of 47% of the mean difference. The measurements have errors too, and those of different laboratories sometimes differ severalfold. Only 9 of them aren't on metals (Ge(001), Si(001), TiO2(110), graphene), and there the median error is 31% (0.09 eV), or 26% in PBEsol.", "Against 26 measured adsorption energies of metal atoms, nearly all on metals, r²SCAN+rVV10's median error is 26% (0.53 eV; always guessing the measured median gives 15%), and it binds too strongly in 21. That misses our mark of 10%.", "A harder search from other starts, begun on another potential, was made for 10 random cases of this sort. It changed 1 of 8 barriers by over 0.03 eV (+0.03 eV), and 1 more had a value in only one of the searches. Rearranged structures are only met by chance, and it met one over 0.1 eV below the usual search's lowest in none of those cases. In one its lowest site was 0.4 eV (15%) higher.", "In 5 random cases on sheets, a wider cell changed barriers by a mean of 0.01 eV (2% of their mean size) and at most 0.02 eV, and adsorption energies by a mean of 0.03 eV (1% of their mean size) and at most 0.08 eV. In 1 case the larger cell gave no barrier."], "meanings": "An adsorption energy is from the clean slab and the free atom, and is negative where the atom binds. A barrier for hopping is the highest saddle on the lowest route that was found from the adatom's lowest site to a copy of it, less that site's energy. A structure counts as rearranged, and not as a site, if an atom of the slab has left its place, or if the adatom lies over 2 Å below where it would touch the slab from above (by covalent radii).", "doubts": ["Some of these results are doubtful; see the notes after them."], "energies_eV": {"barrier for hopping, in the easiest direction": {"r²SCAN+rVV10": 0.081, "HSE06": 0.024}, "adsorption energy": {"r²SCAN+rVV10": -0.809, "HSE06+D3(BJ)": -1.049}}, "agreement_between_methods": ["The barrier for hopping spans 0.606 eV among these 4 methods, or 218% of their mean size.", "The adsorption energy spans 0.700 eV among these 4 methods, or 61% of their mean size.", "They agree on the sign of each energy that more than one of them gives."], "rates_per_second": {"about": "At 25, 100, 250 and 400 °C, for crossing one copy of that saddle from the site that its barrier counts from, by transition-state theory with no tunnelling or recrossing. Every method takes r²SCAN+rVV10's prefactors, which treat the adatom alone, on a held slab, as a quantum harmonic oscillator. The prefactors haven't been checked against measurements, and an error of 0.1 eV in a barrier changes a rate 49-fold at 25 °C and 5.6-fold at 400 °C.", "hopping, in the easiest direction": {"prefactor": "2.0e12, 2.0e12, 2.0e12, 2.0e12 (from vibrations of 1.7, 1.7 and 2.2 THz at the site, and 1.4 and 2.3 THz across the saddle)", "note": "The barrier is under 3 kT from 25 °C in HSE06, and from 100 °C in r²SCAN+rVV10. The motion is then no longer by separate hops, and the rate is only a scale.", "r²SCAN+rVV10": "8.4e10, 1.6e11, 3.3e11, 4.9e11", "rev-vdW-DF2": "8.7e5, 1.6e7, 4.7e8, 3.0e9", "PBEsol": "4.4e1, 6.1e3, 1.7e6, 3.8e7", "HSE06": "7.7e11, 9.3e11, 1.2e12, 1.3e12", "fastest_over_slowest": "1.8e10, 1.5e8, 6.9e5, 3.4e4"}}, "routes_in_r²SCAN+rVV10": {"barrier for hopping, in the easiest direction": "Routes of this height span the whole plane. On the corrected potential one of them has 2 moves, of 1.8 and 1.8 Å, and advances by (-1.6, 2.8) Å."}, "sites_and_saddles_in_r²SCAN+rVV10": {"lowest site": {"place": "the site above W", "nearest_neighbours_A": "3 S at 2.65, 1 W at 3.48", "height_over_the_clean_slab's_outermost_atom_A": 1.93, "most_displaced_atom_of_the_slab": "S, by 0.04 Å", "adatom's_Bader_charge_e": 0.49, "adatom's_Hirshfeld_moment_muB": 4.81, "cell's_moment_muB": 6.0, "highest_filled_and_lowest_empty_level_at_the_sampled_k_points_from_the_vacuum_eV": {"r²SCAN+rVV10": [-4.34, -3.68], "HSE06+D3(BJ)": [-4.17, -3.4]}, "atoms_around_the_adatom_A": "Mo 0.00 0.00 0.00; S -1.60 0.93 -1.90; S 0.00 -1.85 -1.90; S 1.61 0.93 -1.90; W 0.00 0.00 -3.48; S -3.17 -1.83 -1.92; S 0.00 3.67 -1.92; S 3.18 -1.83 -1.92"}, "saddle of the hop": {"energy_over_the_lowest_site_eV": 0.081, "place": "0.8 Å from a hexagon's centre", "nearest_neighbours_A": "1 S at 2.69, 1 S at 2.70, 1 S at 3.40, 1 S at 3.61, 1 W at 3.89", "height_over_the_clean_slab's_outermost_atom_A": 2.19, "most_displaced_atom_of_the_slab": "S, by 0.02 Å", "adatom's_Bader_charge_e": 0.4, "adatom's_Hirshfeld_moment_muB": 5.1, "cell's_moment_muB": 6.0, "highest_filled_and_lowest_empty_level_at_the_sampled_k_points_from_the_vacuum_eV": {"r²SCAN+rVV10": [-4.37, -3.6], "HSE06+D3(BJ)": [-4.22, -3.33]}, "adatom's_rough_share_of_the_motion_along_the_path": 0.97, "atoms_around_the_adatom_A": "Mo 0.00 0.00 0.00; S -1.58 -0.12 -2.17; S 1.60 -0.12 -2.17; S 0.01 2.61 -2.18; S 0.01 -2.88 -2.18; W 0.01 -1.04 -3.75"}, "other site 1": {"energy_over_the_lowest_site_eV": 0.054, "place": "a hexagon's centre", "nearest_neighbours_A": "1 S at 2.76, 1 S at 2.77, 1 S at 2.79", "height_over_the_clean_slab's_outermost_atom_A": 2.11, "most_displaced_atom_of_the_slab": "S, by 0.02 Å", "adatom's_Bader_charge_e": 0.43, "adatom's_Hirshfeld_moment_muB": 5.03, "cell's_moment_muB": 6.0, "highest_filled_and_lowest_empty_level_at_the_sampled_k_points_from_the_vacuum_eV": {"r²SCAN+rVV10": [-4.38, -3.58]}, "atoms_around_the_adatom_A": "Mo 0.00 0.00 0.00; S -1.57 -0.89 -2.09; S 1.59 -0.89 -2.09; S 0.01 1.85 -2.09; W 0.01 -1.80 -3.67; W -1.58 0.94 -3.67; W 1.59 0.94 -3.67"}}, "clean_surface": {"band_edges_on_a_Γ_centred_3x3_mesh_from_the_vacuum_eV": {"r²SCAN+rVV10": [-5.95, -3.98], "HSE06+D3(BJ)": [-6.12, -3.79]}, "the_same_at_the_k_points_of_the_adatom's_runs,_which_can_miss_the_edges": {"r²SCAN+rVV10": [-5.98, -3.7], "HSE06+D3(BJ)": [-6.19, -3.47]}}, "free_atom": {"moment_muB": {"r²SCAN+rVV10": 6.0, "rev-vdW-DF2": 6.0, "PBEsol": 6.0, "HSE06+D3(BJ)": 6.0}}, "notes_on_the_results": {"doubts": ["In rev-vdW-DF2 and PBEsol the spin differs between a site and its saddle. The barrier assumes that it changes freely, and a crossing of the two states elsewhere on the path could lie higher.", "The methods give the adatom unlike spins at its lowest site, with 4.8 μB in r²SCAN+rVV10, 2.5 μB in rev-vdW-DF2, 2.5 μB in PBEsol and 4.8 μB in HSE06+D3(BJ)."]}, "run_times": ["r²SCAN+rVV10 scan of a sheet's lattice constant in the DFT code (3 atoms): 13 s on 8 vCPUs (AMD EPYC).", "r²SCAN+rVV10 relaxation of a clean slab (48 atoms): 66 s on 16 vCPUs (AMD EPYC).", "search for sites and paths on the learned potential PET-MAD-S v1.6.0 (49 atoms): 291 s on 8 vCPUs (AMD EPYC).", "r²SCAN+rVV10 single points that steer the search in the DFT code, 6 runs (49 atoms): 49 to 484 s each on 16 vCPUs (AMD EPYC, AMD EPYC 9755, Intel Xeon 6975P-C).", "search for sites and paths on the learned potential PET-OMat-S v1.0.0, corrected to the DFT points so far, 3 runs (49 atoms): 100 to 124 s each on 8 vCPUs (AMD EPYC, Intel Xeon).", "r²SCAN+rVV10 points that settle a minimum, and its search for lower states, in the DFT code, 2 runs (49 atoms): 154 to 496 s each on 16 vCPUs (AMD EPYC, Intel Xeon).", "r²SCAN+rVV10 points that settle a saddle, and its search for lower states, in the DFT code (49 atoms): 551 s on 16 vCPUs (Intel Xeon 6975P-C).", "r²SCAN+rVV10 single point of a clean slab, with the search for lower states, in the DFT code (48 atoms): 67 s on 16 vCPUs (AMD EPYC).", "r²SCAN+rVV10 states of a free atom in the DFT code (1 atoms): 25 s on 8 vCPUs (AMD EPYC).", "r²SCAN+rVV10 single point of a clean slab, for its band edges, in the DFT code (48 atoms): 16 s on 32 vCPUs (Intel Xeon).", "r²SCAN+rVV10 single points for the adatom's vibrations in the DFT code, 2 runs (49 atoms): 272 to 382 s each on 16 vCPUs (Intel Xeon).", "rev-vdW-DF2 scan of a sheet's lattice constant in the DFT code (3 atoms): 23 s on 8 vCPUs (AMD EPYC).", "rev-vdW-DF2 relaxation of a clean slab, 2 runs (48 atoms): 11 to 73 s each on 16 vCPUs (AMD EPYC, Intel Xeon 6975P-C).", "rev-vdW-DF2 single point of a clean slab, with the search for lower states, in the DFT code (48 atoms): 62 s on 16 vCPUs (Intel Xeon).", "rev-vdW-DF2 states of a free atom in the DFT code (1 atoms): 18 s on 8 vCPUs (AMD EPYC).", "rev-vdW-DF2 points that settle a minimum, and its search for lower states, in the DFT code, 2 runs (49 atoms): 112 to 286 s each on 16 vCPUs (AMD EPYC, Intel Xeon).", "rev-vdW-DF2 points that settle a saddle, and its search for lower states, in the DFT code (49 atoms): 508 s on 16 vCPUs (Intel Xeon).", "PBEsol scan of a sheet's lattice constant in the DFT code (3 atoms): 12 s on 8 vCPUs (AMD EPYC).", "PBEsol relaxation of a clean slab, 2 runs (48 atoms): 9 to 92 s each on 16 vCPUs (AMD EPYC, Intel Xeon).", "PBEsol single point of a clean slab, with the search for lower states, in the DFT code (48 atoms): 34 s on 16 vCPUs (AMD EPYC).", "PBEsol states of a free atom in the DFT code (1 atoms): 10 s on 8 vCPUs (AMD EPYC).", "PBEsol points that settle a minimum, and its search for lower states, in the DFT code, 2 runs (49 atoms): 71 to 372 s each on 16 vCPUs (AMD EPYC).", "PBEsol points that settle a saddle, and its search for lower states, in the DFT code (49 atoms): 148 s on 16 vCPUs (Intel Xeon).", "HSE06+D3(BJ) single point of a clean slab, with the search for lower states, in the DFT code (48 atoms): 701 s on 32 vCPUs (AMD EPYC 9755).", "HSE06+D3(BJ) states of a free atom in the DFT code (1 atoms): 21 s on 8 vCPUs (AMD EPYC).", "HSE06+D3(BJ) single point of a clean slab, for its band edges, in the DFT code (48 atoms): 32 s on 32 vCPUs (Intel Xeon).", "HSE06+D3(BJ) single points, with the search for lower states, in the DFT code (49 atoms): 1,203 s on 32 vCPUs (AMD EPYC)."]}